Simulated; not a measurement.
{"formula": "Ba2BeUS5", "space_group": "Cmc2_1", "property": "effective masses", "method": {"name": "r²SCAN+rVV10 without spin–orbit coupling or phonons, as the bare bands' conductivity masses, averaged over each edge's carriers at 300 K", "program": "The DFT code and BoltzTraP2 26.3.1"}, "notes": ["A carrier's mass is the harmonic mean over directions.", "The distance to the next band is the least at one k-point, among the states within 0.1 eV of the edge.", "The moments are held in their order, which a real crystal may have lost at 300 K. Another order, even of nearly the same energy, can halve or double a heavy mass.", "Values are capped at 50 mₑ. A heavier mass is only rough, and the interpolation's noise can make it far too light.", "In reality an actinide's 5f bands are much changed by spin–orbit coupling and by correlation, which are left out, so the figures for any edge that is made of them are only a rough guide.", "The remaining notes are on the crystal's structure and ground state.", "A partly filled 5f shell has several states in r²SCAN, and a calculation can end in one that is up to 0.1 eV per atom above the lowest, with another gap and another ranking of the magnetic orders.", "The ground state's moments on uranium are the spins alone, without the orbital moments that spin–orbit coupling brings. The real moments on uranium, and their order, may be quite different, or they may vanish.", "r²SCAN puts the filled 5f levels of uranium too high and the empty ones too low, so the real gap may be much wider than r²SCAN's.", "With spin–orbit coupling a gap in r²SCAN+rVV10 is usually too narrow, so it needn't be nearer the real one than the gap without.", "r²SCAN+rVV10 can choose the wrong magnetic order, or give one to a crystal that really has none."], "caution": "Some of these results are doubtful; see the notes after them.", "values": {"electron_mass_mₑ": 10, "electron_masses_by_direction_mₑ": {"along a": 3.7, "along c": 50, "along b": "over 50"}, "electron_density_of_states_mass_mₑ": 6.5, "effective_density_of_conduction_states_at_300_K_per_cm3": 4.1e+20, "distance_to_the_next_conduction_band_of_its_spin_eV": 0.0, "hole_mass_mₑ": 1.4, "hole_masses_by_direction_mₑ": {"along a": 0.48, "along c": "over 50", "along b": "over 50"}, "hole_density_of_states_mass_mₑ": 4.6, "effective_density_of_valence_states_at_300_K_per_cm3": 2.5e+20, "distance_to_the_next_valence_band_of_its_spin_eV": 0.0}, "structure": {"cell": {"a": 4.083, "b": 17.353, "c": 12.922}, "sites": [["Ba", "4a", 0, 0.1158, 0], ["Ba", "4a", 0, 0.1234, 0.3534], ["Be", "4a", 0, 0.4412, 0.2778], ["U", "4a", 0, 0.1896, 0.6649], ["S", "4a", 0, 0.0377, 0.6917], ["S", "4a", 0, 0.3035, 0.0253], ["S", "4a", 0, 0.3182, 0.31], ["S", "4a", 0, 0.3402, 0.6752], ["S", "4a", 0, 0.5, 0.4125]], "relaxed_in": "r²SCAN+rVV10", "starting_structure": "a calculated one from the Alexandria database"}, "ground_state": {"method": "r²SCAN+rVV10", "program": "dft", "energy_above_hull_meV_per_atom": 40, "magnetic_order": "antiferromagnetic", "kind_of_order_is_decided_in_this_method": false}, "notes_on_the_results": {"notes": ["Electrons: 3.73 mₑ along a, 49.7 along c and 280 along b, with a harmonic mean of 10.3. Their density-of-states mass, with all bands and valleys, is 6.46 mₑ. At the edge's own wavevector, the next band of its spin lies 0.04 eV higher. Among the states within 0.1 eV of the edge, that vertical distance falls to zero.", "Holes: 0.48 mₑ along a, 580 along c and 46000 along b, with a harmonic mean of 1.43. Their density-of-states mass, with all bands and valleys, is 4.63 mₑ. Two bands of one spin meet at the edge, to within 5 meV.", "HSE06 puts a band edge in another valley, so the masses may differ from these.", "The gap of these bands, 0.54 eV, is well under HSE06's, 2.02, so their edges may be other states than the real ones, or have other shapes.", "The magnetic cell is twice as large as the crystal's primitive cell. That folds the bands, so the next band can be the same one, brought from another wavevector.", "The remaining notes are on the crystal's structure and ground state.", "The magnetic order is undecided, since the lowest states are too close to rank with confidence.", "The ground state's band edges weren't searched for again with spin–orbit coupling, so its gap with that may be too wide."], "on_the_method": {"known_error": "We have no test on magnets or on bands as narrow as its electrons', whose masses depend strongly on the functional, and whose real carriers often hop as small polarons."}}, "run_times": {"this_property": ["r²SCAN+rVV10 single point with band energies, 6 runs (36 atoms, 60 k-points, spin-polarised): from 32 s (bands at 1 k-point) to 5.4 min (bands at 320 k-points) on 16 vCPUs, summing to 16 min.", "BoltzTraP2, band interpolation and Boltzmann transport (36 atoms, 20 bands, 111 irreducible k-points): 4 s on 4 vCPUs (Intel Xeon).", "Together these used 4.3 vCPU-hours."]}}